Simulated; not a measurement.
{"formula": "Cd2ZnCl6", "space_group": "C2/c", "property": "electric field gradients and quadrupole couplings", "method": {"name": "r²SCAN+rVV10", "program": "dft", "known_error": "In our tests on 74 crystals, 83 quadrupole couplings of various elements lay typically 10% from the measured ones, and within 25% four times in five, though small ones can be far off."}, "notes": ["The gradients are for atoms at rest. Vzz is the tensor's principal value of largest size. A coupling is the size of eQVzz/h, for the isotope's tabulated quadrupole moment Q (Stone, IAEA, INDC(NDS)-0833, 2021). A site's number counts its element's sites in the structure's order.", "The remaining notes are on the crystal's structure and ground state.", "The gap of a halide in r²SCAN+rVV10 is typically 25 to 35% too narrow, by our tests."], "caution": "Some of these results are doubtful; see the notes after them.", "structure": {"cell": {"a": 15.293, "b": 11.797, "c": 6.396, "beta": 128.82}, "sites": [["Cd", "8f", 0.2236, 0.0829, 0.4582], ["Zn", "4e", 0, 0.3175, 0.25], ["Cl", "8f", 0.1331, 0.4209, 0.6309], ["Cl", "8f", 0.1146, 0.2613, 0.1553], ["Cl", "8f", 0.1254, 0.0893, 0.6544]], "relaxed_in": "r²SCAN+rVV10", "starting_structure": "a calculated one from the Alexandria database"}, "values": {"sites": {"Cd": {"Vzz_1e21_V_per_m2": 8.08, "asymmetry": 0.97}, "Zn": {"Vzz_1e21_V_per_m2": 5.14, "asymmetry": 0.85, "isotope": "67Zn", "quadrupole_coupling_size_MHz": 15.2, "highest_NQR_line_MHz": 4.11}, "Cl1": {"Vzz_1e21_V_per_m2": -11.0, "asymmetry": 0.72, "Vzz_axis": "at 88° to its shortest bond (to Zn)", "isotope": "35Cl", "quadrupole_coupling_size_MHz": 21.6, "highest_NQR_line_MHz": 11.7}, "Cl2": {"Vzz_1e21_V_per_m2": 7.76, "asymmetry": 0.53, "Vzz_axis": "at 13° to its shortest bond (to Zn)", "isotope": "35Cl", "quadrupole_coupling_size_MHz": 15.3, "highest_NQR_line_MHz": 8.02}, "Cl3": {"Vzz_1e21_V_per_m2": -11.1, "asymmetry": 0.34, "Vzz_axis": "at 90° to its shortest bond (to Cd)", "isotope": "35Cl", "quadrupole_coupling_size_MHz": 21.9, "highest_NQR_line_MHz": 11.2}}}, "ground_state": {"method": "r²SCAN+rVV10", "program": "dft", "energy_above_hull_meV_per_atom": 60, "magnetic_order": "none"}, "notes_on_the_results": {"notes": ["By Löwdin's projections, Cl1's p orbital along the axis of Vzz holds 1.98 electrons, and the two across it 1.85 each on average; Cl2's p orbital along the axis of Vzz holds 1.80 electrons, and the two across it 1.91 each on average; Cl3's p orbital along the axis of Vzz holds 1.98 electrons, and the two across it 1.84 each on average. These counts move charge from anions to cations, so they compare only between sites with like neighbours, and to about 0.03 electron. In our tests an imbalance of under 0.2 electron followed the gradient poorly.", "Where the asymmetry is near 1, Vzz's sign and axis say little.", "The remaining notes are on the crystal's structure and ground state.", "The crystal's relaxation moved far from the starting structure."]}, "run_times": {"this_property": ["r²SCAN+rVV10 single point with electric field gradients (18 atoms, 90 k-points): 15 s on 16 vCPUs (Intel Xeon).", "r²SCAN+rVV10 single point (18 atoms, 90 k-points): 22 s on 16 vCPUs (Intel Xeon).", "Together these used 9.9 vCPU-minutes."]}}